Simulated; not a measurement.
{"formula": "ScHfCoIr", "space_group": "F-43m", "property": "relaxed structure and formation energy", "method": {"name": "r²SCAN", "program": "dft", "known_error": "On magnetic metals in our tests, it missed measured formation enthalpies by 0.08 eV per atom and volumes by 2% on average. Its competing phases and elements may have used any of our builds. Put on one zero, their energies agreed within 0.13 meV per atom in nine of ten, but about one magnetic run in fifty ended in another state."}, "notes": ["A learned potential took the relaxation's first steps, and DFT finished it. No distortion of lower symmetry was looked for, except any that an order of spins or orbitals brings, so the crystal may be unstable against one.", "The values with spin–orbit coupling rest on a further run, with no atom moved and the spins started along c. All the others leave it out.", "The hull is built from a list of measured and predicted phases of these elements, in the same method. Most of those were relaxed by a learned potential and then loosely by DFT, which in a few left the potential's cell as it was.", "In our tests the cohesive energies of 22 transition metals missed by 0.4 eV per atom on average, and a compound carries its elements' errors in proportion.", "The states at the Fermi level are averaged over about 0.1 eV.", "Our list of phases has no other structure of this formula, so none was compared.", "r²SCAN puts the magnetic metals Cr, Fe and Co too low in energy beside many of their compounds, so one that has been made can seem unstable, most of all where that element is among its competing phases. In our tests, the formation energies of CoSb, Co₂P, Zr₂Co, HfCo₂, FeGe, FeSi and Cr₃Si lay about 0.1 to 0.2 eV per atom above measured ones, but those of Pt's alloys with Cr or Fe (CrPt₃, FePt, FePt₃ and Fe₃Pt) lay about as far below.", "r²SCAN can give a metal moments that are too large, or that the real one lacks, and can choose the wrong order."], "values": {"formation_energy_eV_per_atom": -0.794, "energy_above_hull_meV_per_atom": 0, "cohesive_energy_eV_per_atom": 6.35, "band_gap_eV": 0.0, "states_at_fermi_level_per_eV_per_atom": 0.3, "unenhanced_sommerfeld_coefficient_mJ_per_K2_per_mol_of_atoms": 0.7, "density_g_per_cm3": 11.93, "volume_Å3_per_atom": 16.51, "magnetic_order": "ferromagnetic", "kind_of_order_is_decided_in_this_method": true, "net_moment_μB_per_formula_unit": 1.04, "formation_energy_with_spin_orbit_eV_per_atom": -0.797, "band_gap_with_spin_orbit_eV": 0.0, "states_at_fermi_level_with_spin_orbit_per_eV_per_atom": 0.29, "dimensions_of_bonding": 3, "is_polar": false, "nearest_neighbours_Å": {"Hf–Co": 2.78, "Sc–Co": 2.78, "Sc–Ir": 2.78}, "neighbours": {"Sc": "4 Co at 2.78 Å, 4 Ir at 2.78 Å and 6 Hf at 3.21 Å", "Hf": "4 Co at 2.78 Å, 4 Ir at 2.78 Å and 6 Sc at 3.21 Å", "Co": "4 Sc at 2.78 Å, 4 Hf at 2.78 Å and 6 Ir at 3.21 Å", "Ir": "4 Sc at 2.78 Å, 4 Hf at 2.78 Å and 6 Co at 3.21 Å"}, "lowest_mixture_of_other_formulas": [{"formula": "HfCo", "space_group": "Pm-3m", "share_of_atoms": 0.5, "formation_energy_eV_per_atom": -0.412, "structure_is_from": "the Materials Project"}, {"formula": "ScIr", "space_group": "Pm-3m", "share_of_atoms": 0.5, "formation_energy_eV_per_atom": -1.122, "structure_is_from": "the Materials Project"}], "energy_above_that_mixture_meV_per_atom": -27}, "structure": {"cell": {"a": 6.416}, "sites": [["Sc", "4a", 0, 0, 0], ["Hf", "4b", 0.5, 0.5, 0.5], ["Co", "4c", 0.25, 0.25, 0.25], ["Ir", "4d", 0.75, 0.75, 0.75]], "relaxed_in": "r²SCAN", "before_relaxation": {"source": "a calculated one from the Alexandria database", "space_group": "F-43m", "cell": {"a": 6.425}, "sites": [["Sc", "4a", 0, 0, 0], ["Hf", "4b", 0.5, 0.5, 0.5], ["Co", "4c", 0.25, 0.25, 0.25], ["Ir", "4d", 0.75, 0.75, 0.75]]}}, "notes_on_the_results": {"notes": ["The formation energy is relative to hcp Sc (ferromagnetic in r²SCAN, unlike the real metal; the moments lower that metal by about 40 meV per Sc atom), hcp Hf, ferromagnetic fcc Co (lower in r²SCAN than its usual form) and fcc Ir.", "The relaxed crystal is itself among the listed phases, one from Alexandria."]}, "run_times": {"relaxation_and_ground_state": ["The learned potential PET-OMat, first guess at the structure, which DFT may not use (4 atoms): 6 s on 4 vCPUs (Intel Xeon).", "r²SCAN single point, 8 runs: from 6 s (4 atoms, 8×8×8 k-mesh, light settings) to 58 s (8 atoms, 640 k-points, spin-polarised) on 4 vCPUs (Intel Xeon), summing to 3.7 min.", "r²SCAN relaxation (4 atoms, 8×8×8 k-mesh, spin-polarised, 4 steps): 16 s on 4 vCPUs (Intel Xeon).", "r²SCAN relaxation, 2 runs (spin-polarised): 20 s (4 atoms, 15×15×15 k-mesh, 5 steps) and 32 s (8 atoms, 640 k-points, 4 steps) on 16 vCPUs (Intel Xeon).", "r²SCAN single point with band energies (4 atoms, 15×15×15 k-mesh, bands at 132 k-points, spin-polarised): 45 s on 4 vCPUs (Intel Xeon).", "r²SCAN single point with density of states (4 atoms, 13×13×13 k-mesh, spin-polarised): 32 s on 4 vCPUs (Intel Xeon).", "r²SCAN+SOC single point with density of states (4 atoms, 13×13×13 k-mesh): 56 s on 16 vCPUs (Intel Xeon).", "Together these used 50 vCPU-minutes."]}}